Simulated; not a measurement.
{"formula": "Sr2SnSe4", "space_group": "P2_1/m", "property": "refractive index and optical absorption", "method": {"name": "r²SCAN+rVV10 by independent particles, moved to HSE06's gap, without excitons, local fields, phonons or spin–orbit coupling", "program": "dft", "known_error": "In our tests on 54 crystals with direct gaps over 1.2 eV, it missed the refractive index measured below the gap by 3% on average, while Abbe numbers were about a quarter too high, and absorption near the edge was often only half the measured."}, "notes": ["The onsets share the error of HSE06's gap. In our tests on 150 semiconductors to which it gave 1 to 4 eV, HSE06 missed the measured gap by 0.3 eV on average, and was up to about 1 eV too narrow in ionic ones.", "The remaining notes are on the crystal's structure and ground state.", "The gap in r²SCAN+rVV10 is typically 20 to 30% too narrow, by our tests."], "values": {"refractive_index_at_long_wavelengths": 2.4, "electronic_permittivity": 5.76, "refractive_index_at_589_nm": 2.61, "refractive_index_at_589_nm_by_polarisation": {"at 4° from a": 2.56, "nearly perpendicular to the ab plane": 2.6, "along b": 2.68}, "birefringence_at_long_wavelengths": 0.034, "birefringence_at_589_nm": 0.12, "abbe_number": null, "onset_of_direct_absorption_at_1_per_μm_eV": 2.25, "onset_above_band_gap_eV": 0.06, "onset_of_direct_absorption_at_10_per_μm_eV": 3.02, "direct_absorption_at_589_nm_per_μm": 0, "efficiency_of_an_ideal_solar_cell_0.5_μm_thick_by_direct_absorption_percent": 16.4}, "structure": {"cell": {"a": 7.216, "b": 7.162, "c": 8.464, "beta": 107.38}, "sites": [["Sr", "2e", 0.2281, 0.25, 0.0598], ["Sr", "2e", 0.2386, 0.25, 0.5574], ["Sn", "2e", 0.761, 0.25, 0.1914], ["Se", "2e", 0.567, 0.25, 0.8926], ["Se", "2e", 0.5715, 0.25, 0.3945], ["Se", "4f", 0.0048, 0.5129, 0.2543]], "relaxed_in": "r²SCAN+rVV10", "starting_structure": "a calculated one from the Alexandria database"}, "ground_state": {"method": "r²SCAN+rVV10", "program": "dft", "energy_above_hull_meV_per_atom": 51, "magnetic_order": "none"}, "notes_on_the_results": {"notes": ["Every transition is moved up by 0.46 eV, which makes the least direct gap 2.19 eV, as in HSE06. That is also its band gap.", "The transition across r²SCAN+rVV10's least direct gap, at Γ, is allowed: its Kane energy 2|p|²/m is 1.89 eV, as a mean over polarisations.", "Some polarisation reaches 1 per μm at 2.19 eV, and at 2.81 eV all of them do, a spread of 0.61 eV. The first polarisation lies along b and the last at 20° from c, 90° apart.", "Up to 9 eV, the mean ε₂, smoothed by 0.1 eV, has peaks of 3.1 at 3.7 eV and 11 at 6.3 eV.", "The mean index rises by 0.1625 from 656 to 486 nm, for an Abbe number of 9.9, which doesn't count, since the crystal absorbs at or near those wavelengths.", "Sunlight (AM1.5G) offers 10.8 mA/cm² above the band gap of 2.19 eV, of which a film 500 nm thick on a mirror, with no reflection at its front, absorbs 9.5. With only the radiative loss of a perfect absorber with that gap, a film's efficiency would be 16.4%.", "The remaining notes are on the crystal's structure and ground state.", "Another structure of this formula, one built by analogy with a form of Sr₂GeSe₄, in space group Ama2, lies 38 meV per atom below the crystal."]}, "run_times": {"this_property": ["HSE06 single point with band energies (14 atoms, 24 k-points, bands at 4 k-points): 44 s on 16 vCPUs (AMD EPYC).", "r²SCAN+rVV10 single point with independent-particle optics (14 atoms, 40 k-points, 192 bands, k·p interpolation between the k-points): 2.2 min on 4 vCPUs (AMD EPYC).", "r²SCAN+rVV10 single point with independent-particle optics (14 atoms, 40 k-points, 1 k-point for the optics, 47 empty bands): 50 s on 4 vCPUs (AMD EPYC).", "Together these used 24 vCPU-minutes."]}}